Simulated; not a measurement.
{"formula": "Li3ScCd4", "space_group": "P4/mmm", "property": "relaxed structure and formation energy", "method": {"name": "r²SCAN", "program": "dft", "known_error": "On alloys and other crystals with few anions or none in our tests, it missed measured formation enthalpies by 0.05 eV per atom and volumes by 1.5% on average. Its competing phases and elements may have used any of our builds. Put on one zero, their energies agreed within 0.13 meV per atom in nine of ten, but about one magnetic run in fifty ended in another state."}, "notes": ["A learned potential took the relaxation's first steps, and DFT finished it. No distortion of lower symmetry was looked for, except any that an order of spins or orbitals brings, so the crystal may be unstable against one.", "The hull is built from a list of measured and predicted phases of these elements, in the same method. Most of those were relaxed by a learned potential and then loosely by DFT, which in a few left the potential's cell as it was.", "In our tests the cohesive energies of 22 transition metals missed by 0.4 eV per atom on average, and a compound carries its elements' errors in proportion.", "The states at the Fermi level are averaged over about 0.1 eV.", "A label such as Li1 counts that element's sites, in the structure's order.", "The formation energy is relative to bcc Li, hcp Sc (ferromagnetic in r²SCAN, unlike the real metal; the moments lower that metal by about 40 meV per Sc atom) and hcp Cd.", "Our list of phases has no other structure of this formula, so none was compared."], "caution": "Some of these results are doubtful; see the notes after them.", "values": {"formation_energy_eV_per_atom": -0.257, "energy_above_hull_meV_per_atom": 21, "cohesive_energy_eV_per_atom": 1.89, "band_gap_eV": 0.0, "states_at_fermi_level_per_eV_per_atom": 0.46, "unenhanced_sommerfeld_coefficient_mJ_per_K2_per_mol_of_atoms": 1.09, "density_g_per_cm3": 5.68, "volume_Å3_per_atom": 18.82, "magnetic_order": "ferromagnetic", "kind_of_order_is_decided_in_this_method": false, "net_moment_μB_per_formula_unit": 0.42, "dimensions_of_bonding": 3, "is_polar": false, "nearest_neighbours_Å": {"Li–Cd": 2.85, "Sc–Cd": 3.07}, "neighbours": {"Li1": "8 Cd at 2.85 Å and 6 Li (4 at 3.29 and 2 at 3.31 Å)", "Li2": "8 Cd at 2.85 Å and 5 Li (4 at 3.29 and 1 at 3.31 Å)", "Sc": "8 Cd at 3.07 Å and 4 Sc at 3.29 Å", "Cd1": "8 Li at 2.85 Å and 6 Cd (5 at 3.29 and 1 at 3.31 Å)", "Cd2": "4 Li at 2.85 Å, 4 Sc at 3.07 Å and 5 Cd at 3.29 Å"}, "shortest_distances_of_other_pairs_Å": {"Li–Sc": 3.65}, "lowest_mixture_of_other_formulas": [{"formula": "LiCd", "space_group": "Fd-3m", "share_of_atoms": 0.75, "formation_energy_eV_per_atom": -0.262, "structure_is_from": "the Materials Project"}, {"formula": "ScCd", "space_group": "Pm-3m", "share_of_atoms": 0.25, "formation_energy_eV_per_atom": -0.325, "structure_is_from": "the Materials Project"}], "energy_above_that_mixture_meV_per_atom": 21}, "structure": {"cell": {"a": 3.29, "c": 13.916}, "sites": [["Li", "1a", 0, 0, 0], ["Li", "2g", 0, 0, 0.2379], ["Sc", "1b", 0, 0, 0.5], ["Cd", "2h", 0.5, 0.5, 0.119], ["Cd", "2h", 0.5, 0.5, 0.3556]], "relaxed_in": "r²SCAN", "before_relaxation": {"source": "a calculated one from the Alexandria database", "space_group": "P4/mmm", "cell": {"a": 3.357, "c": 13.618}, "sites": [["Li", "1a", 0, 0, 0], ["Li", "2g", 0, 0, 0.2381], ["Sc", "1b", 0, 0, 0.5], ["Cd", "2h", 0.5, 0.5, 0.1184], ["Cd", "2h", 0.5, 0.5, 0.3549]]}}, "notes_on_the_results": {"notes": ["The relaxed crystal is itself among the listed phases, one from Alexandria.", "The magnetic order is undecided, since the lowest states are too close to rank with confidence. DFT often gives a metal weak moments that the real one lacks, so this one's may not be real."]}, "run_times": {"relaxation_and_ground_state": ["The learned potential PET-MAD, first guess at the structure, which DFT may not use (8 atoms): 13 s on 4 vCPUs (AMD EPYC).", "r²SCAN single point, 7 runs: from 14 s (8 atoms, 256 k-points, light settings) to 93 s (8 atoms, 576 k-points, spin-polarised) on 4 vCPUs (Intel Xeon), summing to 4.1 min.", "r²SCAN single point, 3 runs (16 atoms, spin-polarised): from 6 s (128 k-points, light settings) to 22 s (288 k-points) on 16 vCPUs (Intel Xeon), summing to 44 s.", "r²SCAN relaxation (8 atoms, 256 k-points, spin-polarised, 5 steps): 25 s on 16 vCPUs (Intel Xeon).", "r²SCAN single point with band energies (8 atoms, 576 k-points, bands at 162 k-points, spin-polarised): 24 s on 16 vCPUs (Intel Xeon).", "Together these used 42 vCPU-minutes."]}}